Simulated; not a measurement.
{"series": "A molecule breaks one of a surface atom's bonds (the etchant: HF; the surface: amorphous SiO₂ with 1.4 free OH per nm²; the site: 2; the bond: to *O (a back bond); the atom's end groups: (OH); the atom's bonds to the solid: 3)", "what_changes": "the proton's relay", "about": "These values are gathered from the members' own records, and the series may have further members that aren't given here. A pair of members is compared in the methods that have both. The methods disagree on it if two put it in opposite orders, each by more than any stated margin, and it's otherwise too close to tell if one is within that margin. Signs are counted likewise. A percentage is null where the mean size is within the margin. Agreement between methods doesn't show that they're right.", "quantities": [{"quantity": "the barrier from the lowest earlier minimum on the surface to the saddle, in eV", "methods_and_checks": ["Plane-wave PAW DFT on slabs in VASP 6.6.1, with no zero-point terms. A learned potential proposed the structures, r²SCAN+rVV10 converged them, and any other method is a single point on those. Where 17 saddles from the same search were set against experiments, mostly for small molecules on silicon and metals, r²SCAN+rVV10's energy from the gas was off by 0.38 eV on average (70% of their mean size), and too low in 16. Against seven measured activation energies of eliminations from silanes, halodisilanes and germanes in the gas, r²SCAN+rVV10 with zero-point terms was off by 0.18 eV on average (8%), and missed our mark on the changes between like reactions (0.28 eV off, or about 100% of their mean size). On those molecules ωB97M-V (7%) and CCSD(T) (5%) met our marks. The highest step of one atom's removal didn't predict the measured activation energies of eight whole etches of Si and SiO₂, and missed our mark. Three of those, all by halogens or their atoms, had a stage for which no path to a stable product was found, and the other five were off by 0.8 eV on average (about 80%). These checks, and any counts of repeated searches, are from calculations in our DFT code, another code. The quickest 26 of 28 steps that were searched afresh in both codes had the same sort of outcome, though in one a search found only a part of the path. Their r²SCAN+rVV10 barriers and other energies differed by a mean 0.018 eV (under 2%), and by at most 0.05 eV but for two reaction energies (0.13 and 0.28 eV), whose searches probably found different products. The other 2 weren't compared. RPBE has no dispersion term, so can put a state that dispersion binds, as it does a large adsorbed molecule, far too high. The methods' agreement is therefore also counted without it. A value “on a cluster” is a hybrid's on the slab, corrected to the named method on a cluster that is cut from it, and so isn't independent of that hybrid's."], "members": [{"member": "HF", "note": "Its own record lists a doubt.", "r²SCAN+rVV10": 1.41, "HSE06-D3(BJ)": 1.49, "rev-vdW-DF2": 1.36, "RPBE": 1.36, "ωB97M-V on a cluster": 1.5}, {"member": "H₂O", "note": "Only a part of the step has a saddle."}, {"member": "NH₃", "note": "Its own record lists a doubt. Its saddle is very loose, or another motion's. It counts from an adsorbed form off the path, and 1.07 eV of it in r²SCAN+rVV10 is only the rise from there to the path's start. Its adsorbed state has a molecule bonded to another atom than the reacting one, and a rise from there includes any release of that. ", "r²SCAN+rVV10": 1.11, "HSE06-D3(BJ)": 1.26, "rev-vdW-DF2": 1.08, "RPBE": 1.37, "ωB97M-V on a cluster": 1.19}, {"member": "a group of the surface", "note": "Its own record lists a doubt.", "r²SCAN+rVV10": 1.53, "HSE06-D3(BJ)": 1.63, "rev-vdW-DF2": 1.63, "RPBE": 1.74, "ωB97M-V on a cluster": 1.62}, {"member": "none", "note": "Its own record lists a doubt.", "r²SCAN+rVV10": 1.06, "HSE06-D3(BJ)": 1.23, "rev-vdW-DF2": 1.09, "RPBE": 1.28, "ωB97M-V on a cluster": 1.18}], "agreement": {"margin": 0.03, "all methods but RPBE and ωB97M-V on a cluster": {"on_each_member's_sign": {"agree": 4, "disagree": 0}, "on_each_pair's_order": {"agree": 5, "disagree": 0, "too_close_to_tell": 1}}, "all methods": {"on_each_member's_sign": {"agree": 4, "disagree": 0}, "on_each_pair's_order": {"agree": 4, "disagree": 0, "too_close_to_tell": 2}}, "HSE06-D3(BJ) against r²SCAN+rVV10": {"on_each_member's_sign": {"agree": 4, "disagree": 0}, "on_each_pair's_order": {"agree": 5, "disagree": 0, "too_close_to_tell": 1}, "mean_difference": 0.125, "mean_absolute_difference_as_percent_of_the_mean_size": 9.8, "mean_absolute_difference_in_changes_between_members_as_percent_of_their_mean_size": 18.7}, "rev-vdW-DF2 against r²SCAN+rVV10": {"on_each_member's_sign": {"agree": 4, "disagree": 0}, "on_each_pair's_order": {"agree": 5, "disagree": 0, "too_close_to_tell": 1}, "mean_difference": 0.0125, "mean_absolute_difference_as_percent_of_the_mean_size": 4.1, "mean_absolute_difference_in_changes_between_members_as_percent_of_their_mean_size": 29.8}, "RPBE against r²SCAN+rVV10": {"on_each_member's_sign": {"agree": 4, "disagree": 0}, "on_each_pair's_order": {"agree": 5, "disagree": 0, "too_close_to_tell": 1}, "mean_difference": 0.16, "mean_absolute_difference_as_percent_of_the_mean_size": 14.5, "mean_absolute_difference_in_changes_between_members_as_percent_of_their_mean_size": 55.0}, "ωB97M-V on a cluster against r²SCAN+rVV10": {"on_each_member's_sign": {"agree": 4, "disagree": 0}, "on_each_pair's_order": {"agree": 5, "disagree": 0, "too_close_to_tell": 1}, "mean_difference": 0.095, "mean_absolute_difference_as_percent_of_the_mean_size": 7.4, "mean_absolute_difference_in_changes_between_members_as_percent_of_their_mean_size": 7.0}}}, {"quantity": "the largest rise on the whole way from the reactants to the products, any desorption included, in eV", "methods_and_checks": ["Plane-wave PAW DFT on slabs in VASP 6.6.1, with no zero-point terms. A learned potential proposed the structures, r²SCAN+rVV10 converged them, and any other method is a single point on those. Where 17 saddles from the same search were set against experiments, mostly for small molecules on silicon and metals, r²SCAN+rVV10's energy from the gas was off by 0.38 eV on average (70% of their mean size), and too low in 16. Against seven measured activation energies of eliminations from silanes, halodisilanes and germanes in the gas, r²SCAN+rVV10 with zero-point terms was off by 0.18 eV on average (8%), and missed our mark on the changes between like reactions (0.28 eV off, or about 100% of their mean size). On those molecules ωB97M-V (7%) and CCSD(T) (5%) met our marks. The highest step of one atom's removal didn't predict the measured activation energies of eight whole etches of Si and SiO₂, and missed our mark. Three of those, all by halogens or their atoms, had a stage for which no path to a stable product was found, and the other five were off by 0.8 eV on average (about 80%). These checks, and any counts of repeated searches, are from calculations in our DFT code, another code. The quickest 26 of 28 steps that were searched afresh in both codes had the same sort of outcome, though in one a search found only a part of the path. Their r²SCAN+rVV10 barriers and other energies differed by a mean 0.018 eV (under 2%), and by at most 0.05 eV but for two reaction energies (0.13 and 0.28 eV), whose searches probably found different products. The other 2 weren't compared. RPBE has no dispersion term, so can put a state that dispersion binds, as it does a large adsorbed molecule, far too high. The methods' agreement is therefore also counted without it. A value “on a cluster” is a hybrid's on the slab, corrected to the named method on a cluster that is cut from it, and so isn't independent of that hybrid's."], "members": [{"member": "HF", "note": "Its own record lists a doubt.", "r²SCAN+rVV10": 1.41, "HSE06-D3(BJ)": 1.49, "rev-vdW-DF2": 1.36, "RPBE": 1.36, "ωB97M-V on a cluster": 1.5}, {"member": "H₂O", "note": "Its own record lists a doubt. It includes the relay's own desorption.", "r²SCAN+rVV10": 0.7, "HSE06-D3(BJ)": 0.66, "rev-vdW-DF2": 0.64, "RPBE": 0.96, "ωB97M-V on a cluster": 0.6}, {"member": "NH₃", "note": "Its own record lists a doubt. Its saddle is very loose, or another motion's. It counts from an adsorbed form off the path, and 1.07 eV of it in r²SCAN+rVV10 is only the rise from there to the path's start. Its adsorbed state has a molecule bonded to another atom than the reacting one, and a rise from there includes any release of that. ", "r²SCAN+rVV10": 1.11, "HSE06-D3(BJ)": 1.26, "rev-vdW-DF2": 1.08, "RPBE": 1.37, "ωB97M-V on a cluster": 1.19}, {"member": "a group of the surface", "note": "Its own record lists a doubt.", "r²SCAN+rVV10": 1.53, "HSE06-D3(BJ)": 1.63, "rev-vdW-DF2": 1.63, "RPBE": 1.74, "ωB97M-V on a cluster": 1.62}, {"member": "none", "note": "Its own record lists a doubt.", "r²SCAN+rVV10": 1.06, "HSE06-D3(BJ)": 1.23, "rev-vdW-DF2": 1.09, "RPBE": 1.28, "ωB97M-V on a cluster": 1.18}], "agreement": {"margin": 0.03, "all methods but RPBE and ωB97M-V on a cluster": {"on_each_member's_sign": {"agree": 5, "disagree": 0}, "on_each_pair's_order": {"agree": 9, "disagree": 0, "too_close_to_tell": 1}}, "all methods": {"on_each_member's_sign": {"agree": 5, "disagree": 0}, "on_each_pair's_order": {"agree": 8, "disagree": 0, "too_close_to_tell": 2}}, "HSE06-D3(BJ) against r²SCAN+rVV10": {"on_each_member's_sign": {"agree": 5, "disagree": 0}, "on_each_pair's_order": {"agree": 9, "disagree": 0, "too_close_to_tell": 1}, "mean_difference": 0.092, "mean_absolute_difference_as_percent_of_the_mean_size": 9.3, "mean_absolute_difference_in_changes_between_members_as_percent_of_their_mean_size": 24.4}, "rev-vdW-DF2 against r²SCAN+rVV10": {"on_each_member's_sign": {"agree": 5, "disagree": 0}, "on_each_pair's_order": {"agree": 9, "disagree": 0, "too_close_to_tell": 1}, "mean_difference": -0.002, "mean_absolute_difference_as_percent_of_the_mean_size": 4.6, "mean_absolute_difference_in_changes_between_members_as_percent_of_their_mean_size": 19.9}, "RPBE against r²SCAN+rVV10": {"on_each_member's_sign": {"agree": 5, "disagree": 0}, "on_each_pair's_order": {"agree": 9, "disagree": 0, "too_close_to_tell": 1}, "mean_difference": 0.18, "mean_absolute_difference_as_percent_of_the_mean_size": 17.2, "mean_absolute_difference_in_changes_between_members_as_percent_of_their_mean_size": 33.3}, "ωB97M-V on a cluster against r²SCAN+rVV10": {"on_each_member's_sign": {"agree": 5, "disagree": 0}, "on_each_pair's_order": {"agree": 9, "disagree": 0, "too_close_to_tell": 1}, "mean_difference": 0.056, "mean_absolute_difference_as_percent_of_the_mean_size": 8.3, "mean_absolute_difference_in_changes_between_members_as_percent_of_their_mean_size": 22.4}}}, {"quantity": "the saddle's energy from the gas, in eV", "methods_and_checks": ["Plane-wave PAW DFT on slabs in VASP 6.6.1, with no zero-point terms. A learned potential proposed the structures, r²SCAN+rVV10 converged them, and any other method is a single point on those. Where 17 saddles from the same search were set against experiments, mostly for small molecules on silicon and metals, r²SCAN+rVV10's energy from the gas was off by 0.38 eV on average (70% of their mean size), and too low in 16. Against seven measured activation energies of eliminations from silanes, halodisilanes and germanes in the gas, r²SCAN+rVV10 with zero-point terms was off by 0.18 eV on average (8%), and missed our mark on the changes between like reactions (0.28 eV off, or about 100% of their mean size). On those molecules ωB97M-V (7%) and CCSD(T) (5%) met our marks. The highest step of one atom's removal didn't predict the measured activation energies of eight whole etches of Si and SiO₂, and missed our mark. Three of those, all by halogens or their atoms, had a stage for which no path to a stable product was found, and the other five were off by 0.8 eV on average (about 80%). These checks, and any counts of repeated searches, are from calculations in our DFT code, another code. The quickest 26 of 28 steps that were searched afresh in both codes had the same sort of outcome, though in one a search found only a part of the path. Their r²SCAN+rVV10 barriers and other energies differed by a mean 0.018 eV (under 2%), and by at most 0.05 eV but for two reaction energies (0.13 and 0.28 eV), whose searches probably found different products. The other 2 weren't compared. RPBE has no dispersion term, so can put a state that dispersion binds, as it does a large adsorbed molecule, far too high. The methods' agreement is therefore also counted without it. A value “on a cluster” is a hybrid's on the slab, corrected to the named method on a cluster that is cut from it, and so isn't independent of that hybrid's."], "members": [{"member": "HF", "note": "Its own record lists a doubt.", "r²SCAN+rVV10": 0.03, "HSE06-D3(BJ)": 0.27, "rev-vdW-DF2": 0.11, "RPBE": 0.92, "ωB97M-V on a cluster": 0.31}, {"member": "H₂O", "note": "Only a part of the step has a saddle."}, {"member": "NH₃", "note": "Its own record lists a doubt. Its saddle is very loose, or another motion's. Its adsorbed state has a molecule bonded to another atom than the reacting one, and a rise from there includes any release of that. ", "r²SCAN+rVV10": -1.06, "HSE06-D3(BJ)": -0.79, "rev-vdW-DF2": -0.89, "RPBE": 0.22, "ωB97M-V on a cluster": -0.81}, {"member": "a group of the surface", "note": "Its own record lists a doubt.", "r²SCAN+rVV10": 0.88, "HSE06-D3(BJ)": 1.05, "rev-vdW-DF2": 1.04, "RPBE": 1.56, "ωB97M-V on a cluster": 1.05}, {"member": "none", "note": "Its own record lists a doubt.", "r²SCAN+rVV10": 0.41, "HSE06-D3(BJ)": 0.65, "rev-vdW-DF2": 0.49, "RPBE": 1.1, "ωB97M-V on a cluster": 0.61}], "agreement": {"margin": 0.03, "all methods but RPBE and ωB97M-V on a cluster": {"on_each_member's_sign": {"agree": 3, "disagree": 0, "too_close_to_tell": 1}, "on_each_pair's_order": {"agree": 6, "disagree": 0}}, "all methods": {"on_each_member's_sign": {"agree": 2, "disagree": 1, "too_close_to_tell": 1}, "on_each_pair's_order": {"agree": 6, "disagree": 0}}, "HSE06-D3(BJ) against r²SCAN+rVV10": {"on_each_member's_sign": {"agree": 3, "disagree": 0, "too_close_to_tell": 1}, "on_each_pair's_order": {"agree": 6, "disagree": 0}, "mean_difference": 0.23, "mean_absolute_difference_as_percent_of_the_mean_size": 38.7, "mean_absolute_difference_in_changes_between_members_as_percent_of_their_mean_size": 4.8}, "rev-vdW-DF2 against r²SCAN+rVV10": {"on_each_member's_sign": {"agree": 3, "disagree": 0, "too_close_to_tell": 1}, "on_each_pair's_order": {"agree": 6, "disagree": 0}, "mean_difference": 0.123, "mean_absolute_difference_as_percent_of_the_mean_size": 20.6, "mean_absolute_difference_in_changes_between_members_as_percent_of_their_mean_size": 5.6}, "RPBE against r²SCAN+rVV10": {"on_each_member's_sign": {"agree": 2, "disagree": 1, "too_close_to_tell": 1}, "on_each_pair's_order": {"agree": 6, "disagree": 0}, "mean_difference": 0.885, "mean_absolute_difference_as_percent_of_the_mean_size": 148.7, "mean_absolute_difference_in_changes_between_members_as_percent_of_their_mean_size": 32.3}, "ωB97M-V on a cluster against r²SCAN+rVV10": {"on_each_member's_sign": {"agree": 3, "disagree": 0, "too_close_to_tell": 1}, "on_each_pair's_order": {"agree": 6, "disagree": 0}, "mean_difference": 0.225, "mean_absolute_difference_as_percent_of_the_mean_size": 37.8, "mean_absolute_difference_in_changes_between_members_as_percent_of_their_mean_size": 6.1}}}, {"quantity": "the adsorption energy, in eV"}, {"quantity": "the reaction energy, in eV", "methods_and_checks": ["Plane-wave PAW DFT on slabs in VASP 6.6.1, with no zero-point terms. A learned potential proposed the structures, r²SCAN+rVV10 converged them, and any other method is a single point on those. Where 17 saddles from the same search were set against experiments, mostly for small molecules on silicon and metals, r²SCAN+rVV10's energy from the gas was off by 0.38 eV on average (70% of their mean size), and too low in 16. Against seven measured activation energies of eliminations from silanes, halodisilanes and germanes in the gas, r²SCAN+rVV10 with zero-point terms was off by 0.18 eV on average (8%), and missed our mark on the changes between like reactions (0.28 eV off, or about 100% of their mean size). On those molecules ωB97M-V (7%) and CCSD(T) (5%) met our marks. The highest step of one atom's removal didn't predict the measured activation energies of eight whole etches of Si and SiO₂, and missed our mark. Three of those, all by halogens or their atoms, had a stage for which no path to a stable product was found, and the other five were off by 0.8 eV on average (about 80%). These checks, and any counts of repeated searches, are from calculations in our DFT code, another code. The quickest 26 of 28 steps that were searched afresh in both codes had the same sort of outcome, though in one a search found only a part of the path. Their r²SCAN+rVV10 barriers and other energies differed by a mean 0.018 eV (under 2%), and by at most 0.05 eV but for two reaction energies (0.13 and 0.28 eV), whose searches probably found different products. The other 2 weren't compared. RPBE has no dispersion term, so can put a state that dispersion binds, as it does a large adsorbed molecule, far too high. The methods' agreement is therefore also counted without it. A value “on a cluster” is a hybrid's on the slab, corrected to the named method on a cluster that is cut from it, and so isn't independent of that hybrid's. A relay comes back unchanged, so it can't change this energy. Any differences here only show which forms of the surface and the product each case's search found."], "members": [{"member": "HF", "note": "Its own record lists a doubt. It's to the lowest product found. The path's own is -2.25 eV in r²SCAN+rVV10.", "r²SCAN+rVV10": -2.32, "HSE06-D3(BJ)": -2.21, "rev-vdW-DF2": -1.98, "RPBE": -1.68}, {"member": "H₂O", "note": "Its own record lists a doubt. It's to the lowest product found. The path's own is -2.25 eV in r²SCAN+rVV10.", "r²SCAN+rVV10": -2.32, "HSE06-D3(BJ)": -2.21, "rev-vdW-DF2": -1.98, "RPBE": -1.67}, {"member": "NH₃", "note": "Its own record lists a doubt. Its adsorbed state has a molecule bonded to another atom than the reacting one, and a rise from there includes any release of that. It's to the lowest product found. The path's own is -2.25 eV in r²SCAN+rVV10.", "r²SCAN+rVV10": -2.32, "HSE06-D3(BJ)": -2.21, "rev-vdW-DF2": -1.98, "RPBE": -1.67}, {"member": "a group of the surface", "note": "Its own record lists a doubt. It's to the lowest product found, which is at another bond or site than the path. The path's own is -1.12 eV in r²SCAN+rVV10.", "r²SCAN+rVV10": -2.32, "HSE06-D3(BJ)": -2.21, "rev-vdW-DF2": -1.98, "RPBE": -1.68}, {"member": "none", "note": "Its own record lists a doubt. It's to the lowest product found, which is at another bond or site than the path. The path's own is -0.16 eV in r²SCAN+rVV10.", "r²SCAN+rVV10": -2.32, "HSE06-D3(BJ)": -2.21, "rev-vdW-DF2": -1.98, "RPBE": -1.68}], "agreement": {"margin": 0.03, "all methods but RPBE": {"on_each_member's_sign": {"agree": 5, "disagree": 0}, "on_each_pair's_order": {"agree": 0, "disagree": 0, "too_close_to_tell": 10}}, "all methods": {"on_each_member's_sign": {"agree": 5, "disagree": 0}, "on_each_pair's_order": {"agree": 0, "disagree": 0, "too_close_to_tell": 10}}, "HSE06-D3(BJ) against r²SCAN+rVV10": {"on_each_member's_sign": {"agree": 5, "disagree": 0}, "on_each_pair's_order": {"agree": 0, "disagree": 0, "too_close_to_tell": 10}, "mean_difference": 0.11, "mean_absolute_difference_as_percent_of_the_mean_size": 4.7, "mean_absolute_difference_in_changes_between_members_as_percent_of_their_mean_size": null}, "rev-vdW-DF2 against r²SCAN+rVV10": {"on_each_member's_sign": {"agree": 5, "disagree": 0}, "on_each_pair's_order": {"agree": 0, "disagree": 0, "too_close_to_tell": 10}, "mean_difference": 0.34, "mean_absolute_difference_as_percent_of_the_mean_size": 14.7, "mean_absolute_difference_in_changes_between_members_as_percent_of_their_mean_size": null}, "RPBE against r²SCAN+rVV10": {"on_each_member's_sign": {"agree": 5, "disagree": 0}, "on_each_pair's_order": {"agree": 0, "disagree": 0, "too_close_to_tell": 10}, "mean_difference": 0.644, "mean_absolute_difference_as_percent_of_the_mean_size": 27.8, "mean_absolute_difference_in_changes_between_members_as_percent_of_their_mean_size": null}}}]}